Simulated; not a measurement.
{"formula": "KZn(BH4)3", "space_group": "R3", "property": "spontaneous polarisation and its reversal", "method": {"name": "r²SCAN, by the Berry phase along a path from a relaxed non-polar structure, at 0 K", "program": "The DFT code, with our own scripts for that structure, the path, the branch and the barrier", "known_error": "In our tests on 22 ferroelectric phases, the polarisation at 0 K was typically 28% from the one measured at finite temperature and usually too high, by half or more in all five with barriers under 5 meV per atom. At worst it was 6.6 times the measured one in SrBi₂Ta₂O₉ and 3.5 times in Sn₂P₂S₆, or 1.9 and 2.3 times other published values, which we took up only after seeing those misses. No measurement tests the barrier or the field."}, "notes": ["The reference was relaxed with its symmetry held, and is given with its own axes, origin and order of sites.", "References were sought only in the crystal's primitive cell. An antipolar order that needs a larger cell wasn't tried, and could lie far lower, even below the crystal.", "The remaining notes are on the crystal's structure and ground state.", "The gap in r²SCAN is typically 20 to 30% too narrow, by our tests."], "caution": "Some of these results are doubtful; see the notes after them.", "structure": {"cell": {"a": 7.549, "c": 11.835}, "sites": [["K", "3a", 0, 0, -0.0112], ["Zn", "3a", 0, 0, 0.4935], ["B", "9b", 0.0306, 0.3882, 0.1545], ["H", "9b", 0.047, 0.2242, 0.576], ["H", "9b", 0.1171, 0.4401, 0.8441], ["H", "9b", 0.1519, 0.4469, 0.0731], ["H", "9b", 0.1882, 0.4432, 0.4609]], "relaxed_in": "r²SCAN", "starting_structure": "a measured one from the Crystallography Open Database"}, "values": {"spontaneous_polarisation_μC_per_cm2": 0, "switching_barrier_upper_bound_meV_per_atom": 0.2, "polar_well_depth_upper_bound_meV_per_atom": 0.2, "ideal_switching_field_upper_bound_MV_per_cm": null, "reference_band_gap_eV": 6.53, "reference_energy_above_the_crystal_meV_per_atom": 0.2, "reference_structure": {"space_group": "R32", "cell": {"a": 7.542, "c": 11.924}, "sites": [["K", "3a", 0, 0, 0], ["Zn", "3b", 0, 0, 0.5], ["B", "9e", 0.2922, 0, 0.5], ["H", "18f", 0.0324, 0.216, 0.1923], ["H", "18f", 0.0435, 0.2222, 0.5841]]}}, "ground_state": {"method": "r²SCAN", "program": "dft", "energy_above_hull_meV_per_atom": 16, "magnetic_order": "none"}, "notes_on_the_results": {"notes": ["The polarisation is under 0.3 μC/cm², which the calculation doesn't resolve, and is given as 0. The polarisation is the change from the reference, a non-polar structure halfway to the reversed crystal, on the one branch that the Berry phase follows over 6 points of a path from there to the crystal, which are interpolated and not relaxed. It is the charge that this route carries, and one that moves other atoms, or turns whole molecules, can give another size or the opposite sign.", "The energy hardly changes along the path, so the calculation can't tell whether the crystal is polar at all.", "No switching field is given, since the polarisation is under 1 μC/cm².", "The path has a gap at every point that was calculated.", "The search went on to far references, which take a large shear, or a shift of over 1.2 Å for some atom or 0.56 Å as a root mean square, but any that DFT was given couldn't be relaxed, or changed too far as it relaxed.", "Of five far references that were found, DFT was given only the nearest two.", "The remaining notes are on the crystal's structure and ground state.", "Its volume ends 6% larger and its cell's c ends 8% longer than in the measured structure from which it began, which is beyond the usual error."]}, "run_times": {"this_property": ["r²SCAN relaxation (17 atoms, 50 k-points, 7 steps): 12 s on 4 vCPUs (AMD EPYC).", "r²SCAN relaxation, 6 runs (17 atoms): from 8 s (60 k-points, 6 steps) to 32 s (48 k-points, 25 steps) on 16 vCPUs (AMD EPYC), summing to 86 s.", "r²SCAN single point (17 atoms, 200 k-points): 10 s on 4 vCPUs (AMD EPYC).", "r²SCAN single point with band energies, 3 runs (17 atoms, 50 k-points): from 9 s (bands at 33 k-points) to 11 s (bands at 61 k-points) on 4 vCPUs (AMD EPYC), summing to 30 s.", "r²SCAN single point with Berry-phase polarisation, 6 runs (17 atoms, 5×5×5 k-mesh): 6 to 7 s each on 4 vCPUs (AMD EPYC), summing to 41 s.", "The learned potential PET-OMat, screening of polarisation-switching paths (17 atoms, 5 paths): 82 s on 4 vCPUs (AMD EPYC).", "Together these used 35 vCPU-minutes."]}}